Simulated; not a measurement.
{"formula": "Cr2(PO4)3", "space_group": "R-3", "property": "Bader charges", "method": {"name": "r²SCAN+U (U = 1 eV on Cr), with Bader's analysis of the density", "program": "our DFT code", "known_error": "In our tests on over 100 crystals, our DFT code's and VASP's mean charges of an element differed by 0.01 e in the median, and by about 0.3 e at most, in perchlorates, where our DFT code's match a calculation with all the electrons."}, "notes": ["A Bader charge is not an oxidation state: in a salt it's usually smaller, and in an alloy it also counts how the atoms share the space.", "Our own script averages the atoms' charges, and gives any maximum of the density on a bond between two like atoms of a non-metal or metalloid to those atoms.", "Electrons between the atoms, as in an electride, count as an atom's unless the density has a maximum there.", "The remaining notes are on the crystal's structure and ground state.", "r²SCAN+U can choose the wrong magnetic order, or give one to a crystal that really has none."], "caution": "The crystal's structure or ground state is in some doubt; see the notes after the results.", "structure": {"cell": {"a": 8.203, "c": 21.505}, "sites": [["Cr", "6c", 0, 0, 0.1399], ["Cr", "6c", 0, 0, 0.3553], ["P", "18f", 0.0028, 0.2832, 0.7493], ["O", "18f", 0.015, 0.1887, 0.0888], ["O", "18f", 0.0059, 0.8147, 0.1893], ["O", "18f", 0.0763, 0.2113, 0.6969], ["O", "18f", 0.0794, 0.2193, 0.4032]], "relaxed_in": "r²SCAN+U (U = 1 eV on Cr)", "starting_structure": "a calculated one from the Materials Project"}, "values": {"mean_charges_e": {"Cr": 2.25, "P": 3.91, "O": -1.35}, "mean_basin_volumes_Å3": {"Cr": 6.5, "P": 2.7, "O": 15.1}}, "ground_state": {"method": "r²SCAN+U", "program": "our DFT code", "energy_above_hull_meV_per_atom": 77, "magnetic_order": "ferromagnetic"}, "notes_on_the_results": {"notes": ["The basins leave out 3% of the cell, where the density is under 0.001 electrons per bohr³.", "The remaining notes are on the crystal's structure and ground state.", "The Cr ions lie on a symmetry axis and, by a rough count from the net moment, may have their d level partly filled. Uniform strains that split it led to no clearly lower state, but no run started from a Jahn–Teller distortion that alternates from ion to ion. So r²SCAN+U could have missed a gap that needs such a distortion, or an order of the orbitals or charges.", "The crystal comes out as a metal with its U, which suits insulators: a U favours moments, and an order of charges or orbitals that would open a gap can be missed."]}, "run_times": {"this_property": ["Our DFT code, r²SCAN+U single point with Bader charges (34 atoms, 6×6×6 k-mesh, spin-polarised): 96 s on 16 vCPUs (Intel Xeon)."]}}